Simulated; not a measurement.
{"formula": "Tl2AgF8", "space_group": "C2/m", "property": "refractive index and optical absorption", "method": {"name": "r²SCAN by independent particles, moved to HSE06's gap, without excitons, local fields, phonons or spin–orbit coupling", "program": "dft", "known_error": "We have no test on magnets, and in our tests on 54 other crystals with direct gaps over 1.2 eV, it missed the refractive index measured below the gap by 3% on average."}, "notes": ["The onsets share the error of HSE06's gap. We have no test on such magnets, and in our tests on 44 magnetic insulators of 3d metals HSE06 missed the measured gap by 0.7 eV on average.", "The remaining notes are on the crystal's structure and ground state.", "r²SCAN can choose the wrong magnetic order, or give one to a crystal that really has none."], "caution": "Some of these results are doubtful; see the notes after them.", "structure": {"cell": {"a": 9.355, "b": 6.802, "c": 5.157, "beta": 102.03}, "sites": [["Tl", "4i", 0.3206, 0, 0.5636], ["Ag", "2a", 0, 0, 0], ["F", "4i", 0.124, 0, 0.7217], ["F", "4i", 0.445, 0, 0.2446], ["F", "8j", 0.1681, 0.2002, 0.2685]], "relaxed_in": "r²SCAN", "starting_structure": "a calculated one from the Alexandria database"}, "values": {"refractive_index_at_long_wavelengths": 1.75, "electronic_permittivity": 3.05, "refractive_index_at_589_nm": 1.83, "refractive_index_at_589_nm_by_polarisation": {"at 32° from c": 1.77, "along b": 1.77, "at 20° from a": 1.93}, "birefringence_at_long_wavelengths": 0.133, "birefringence_at_589_nm": 0.164, "abbe_number": 8.1, "onset_of_direct_absorption_at_1_per_μm_eV": 2.85, "onset_above_band_gap_eV": 0.29, "onset_of_direct_absorption_at_10_per_μm_eV": 2.94, "direct_absorption_at_589_nm_per_μm": 0, "efficiency_of_an_ideal_solar_cell_0.5_μm_thick_by_direct_absorption_percent": 5.3}, "ground_state": {"method": "r²SCAN", "program": "dft", "energy_above_hull_meV_per_atom": 38, "magnetic_order": "antiferromagnetic"}, "notes_on_the_results": {"notes": ["Every transition is moved up by 1.77 eV, which makes the least direct gap 2.79 eV, as in HSE06. The band gap in HSE06 is 2.56 eV, and without phonons nothing is absorbed between the two.", "The transition across r²SCAN's least direct gap is forbidden or nearly so: its Kane energy 2|p|²/m is under 0.01 eV. No transition at that point up to 3.0 eV higher has a mean Kane energy of 1 eV.", "The polarisations' onsets lie close together: their spread, from where one reaches 1 per μm to where all do, is 0.06 eV.", "Up to 10 eV, the mean ε₂, smoothed by 0.1 eV, has 5 peaks, of which the lowest in energy and the most prominent are 1.9 at 3.1 eV, 2.3 at 5.0 eV, 2.2 at 5.7 eV and 1.4 at 9.6 eV.", "Sunlight (AM1.5G) offers 5.5 mA/cm² above the band gap of 2.56 eV, of which a film 500 nm thick on a mirror, with no reflection at its front, absorbs 2.6 by direct transitions. With only the radiative loss of a perfect absorber with that gap, a film's efficiency would be 5.3%. That is as uncertain as the absorption near the edge.", "The shift exceeds the gap that it corrects, so the strength of the absorption near the edge is uncertain. Where that absorption is strong, the index is uncertain too, even at long wavelengths. In a magnet one shift for all transitions is crude, and those within an ion's own shell, which colour many such crystals, are missing. If p, d or f levels of Tl form a band edge, spin–orbit coupling mixes them, which can brighten a weak or forbidden transition, though not one that parity forbids.", "The remaining notes are on the crystal's structure and ground state.", "Without a U, the gap in r²SCAN of a compound with moments on an open d shell can be several times too narrow."]}, "run_times": {"this_property": ["HSE06 single point with band energies (22 atoms, 3×3×3 k-mesh, bands at 6 k-points, spin-polarised): 74 s on 16 vCPUs (Intel Xeon).", "r²SCAN single point with independent-particle optics (22 atoms, 120 k-points, 169 bands, k·p interpolation between the k-points, spin-polarised): 3.1 min on 16 vCPUs (Intel Xeon).", "r²SCAN single point with independent-particle optics (22 atoms, 120 k-points, 1 k-point for the optics, 29 empty bands, spin-polarised): 49 s on 16 vCPUs (Intel Xeon).", "Together these used 83 vCPU-minutes."]}}